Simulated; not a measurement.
{"series": "Ge_S in monolayer MoS₂", "what_changes": "the biaxial strain", "about": "These values are gathered from the members' own records, and the series may have further members that aren't given here. A pair of members is compared in the methods that have both. The methods disagree on it if two put it in opposite orders, each by more than any stated margin, and it's otherwise too close to tell if one is within that margin. Signs are counted likewise. A percentage is null where the mean size is within the margin. Agreement between methods doesn't show that they're right.", "quantities": [{"quantity": "the neutral defect's formation energy, with every element from its own phase, in eV", "methods_and_checks": ["Plane-wave DFT, of single defects or pairs in free-standing monolayers, in cells of 72 to 252 sites at Γ, with no spin–orbit coupling. Each charge's lowest shape and spin was searched for, and charged cells are corrected to a lone defect. HSE06, r²SCAN+rVV10 and rev-vdW-DF2 are relaxed on their own lattices. The screened hybrid, whose exact exchange follows the sheet's screening, is a single point on HSE06's structure. X_Y is X on a site of Y, v a vacancy, ad an adatom and i an interstitial. The levels missed their lab check, by about 15% of the gap against 12 that were measured on substrates, and ordered those no better than chance. HSE06's type of doping was right in 24 of 26 cases. No formation energy was checked against a measurement."], "members": [{"member": "-2%", "HSE06": 3.22, "r²SCAN+rVV10": 3.31, "rev-vdW-DF2": 3.03}, {"member": "0%", "HSE06": 3.36, "r²SCAN+rVV10": 3.45, "rev-vdW-DF2": 3.17}, {"member": "+2%", "HSE06": 3.35, "r²SCAN+rVV10": 3.39, "rev-vdW-DF2": 3.2}, {"member": "+4%", "HSE06": 2.89, "r²SCAN+rVV10": 2.95, "rev-vdW-DF2": 2.79}], "agreement": {"margin": 0.1, "all methods": {"on_each_member's_sign": {"agree": 4, "disagree": 0}, "on_each_pair's_order": {"agree": 4, "disagree": 0, "too_close_to_tell": 2}}, "r²SCAN+rVV10 against HSE06": {"on_each_member's_sign": {"agree": 4, "disagree": 0}, "on_each_pair's_order": {"agree": 4, "disagree": 0, "too_close_to_tell": 2}, "mean_difference": 0.07, "mean_absolute_difference_as_percent_of_the_mean_size": 2.2, "mean_absolute_difference_in_changes_between_members_as_percent_of_their_mean_size": 11.7}, "rev-vdW-DF2 against HSE06": {"on_each_member's_sign": {"agree": 4, "disagree": 0}, "on_each_pair's_order": {"agree": 5, "disagree": 0, "too_close_to_tell": 1}, "mean_difference": -0.158, "mean_absolute_difference_as_percent_of_the_mean_size": 4.9, "mean_absolute_difference_in_changes_between_members_as_percent_of_their_mean_size": 20.1}}}, {"quantity": "the (+1/0) level, in eV above the middle of each method's own gap", "methods_and_checks": ["Plane-wave DFT, of single defects or pairs in free-standing monolayers, in cells of 72 to 252 sites at Γ, with no spin–orbit coupling. Each charge's lowest shape and spin was searched for, and charged cells are corrected to a lone defect. HSE06, r²SCAN+rVV10 and rev-vdW-DF2 are relaxed on their own lattices. The screened hybrid, whose exact exchange follows the sheet's screening, is a single point on HSE06's structure. X_Y is X on a site of Y, v a vacancy, ad an adatom and i an interstitial. The levels missed their lab check, by about 15% of the gap against 12 that were measured on substrates, and ordered those no better than chance. HSE06's type of doping was right in 24 of 26 cases. No formation energy was checked against a measurement."], "members": [{"member": "-2%", "note": "HSE06's gap is 2.50 eV.", "HSE06": -0.98, "screened hybrid": -0.95, "r²SCAN+rVV10": -0.95, "rev-vdW-DF2": -0.82}, {"member": "0%", "note": "HSE06's gap is 2.22 eV.", "HSE06": -0.91, "screened hybrid": -0.9, "r²SCAN+rVV10": -0.92, "rev-vdW-DF2": -0.84}, {"member": "+2%", "note": "HSE06's gap is 1.75 eV. At the charge +1 the carrier is lower when spread over the cell in r²SCAN+rVV10, where a higher state that holds it is counted.", "HSE06": -1.03, "screened hybrid": -0.95, "r²SCAN+rVV10": -1.12, "rev-vdW-DF2": -0.93}, {"member": "+4%", "note": "No such level was found in or near the gap."}], "agreement": {"margin": 0.1, "all methods": {"on_each_member's_sign": {"agree": 3, "disagree": 0}, "on_each_pair's_order": {"agree": 0, "disagree": 0, "too_close_to_tell": 3}}, "screened hybrid against HSE06": {"on_each_member's_sign": {"agree": 3, "disagree": 0}, "on_each_pair's_order": {"agree": 0, "disagree": 0, "too_close_to_tell": 3}, "mean_difference": 0.04, "mean_absolute_difference_as_percent_of_the_mean_size": 4.1, "mean_absolute_difference_in_changes_between_members_as_percent_of_their_mean_size": null}, "r²SCAN+rVV10 against HSE06": {"on_each_member's_sign": {"agree": 3, "disagree": 0}, "on_each_pair's_order": {"agree": 1, "disagree": 0, "too_close_to_tell": 2}, "mean_difference": -0.0233, "mean_absolute_difference_as_percent_of_the_mean_size": 4.5, "mean_absolute_difference_in_changes_between_members_as_percent_of_their_mean_size": null}, "rev-vdW-DF2 against HSE06": {"on_each_member's_sign": {"agree": 3, "disagree": 0}, "on_each_pair's_order": {"agree": 0, "disagree": 0, "too_close_to_tell": 3}, "mean_difference": 0.11, "mean_absolute_difference_as_percent_of_the_mean_size": 11.3, "mean_absolute_difference_in_changes_between_members_as_percent_of_their_mean_size": null}}}, {"quantity": "the (0/-1) level, in eV above the middle of each method's own gap", "methods_and_checks": ["Plane-wave DFT, of single defects or pairs in free-standing monolayers, in cells of 72 to 252 sites at Γ, with no spin–orbit coupling. Each charge's lowest shape and spin was searched for, and charged cells are corrected to a lone defect. HSE06, r²SCAN+rVV10 and rev-vdW-DF2 are relaxed on their own lattices. The screened hybrid, whose exact exchange follows the sheet's screening, is a single point on HSE06's structure. X_Y is X on a site of Y, v a vacancy, ad an adatom and i an interstitial. The levels missed their lab check, by about 15% of the gap against 12 that were measured on substrates, and ordered those no better than chance. HSE06's type of doping was right in 24 of 26 cases. No formation energy was checked against a measurement."], "members": [{"member": "-2%", "note": "HSE06's gap is 2.50 eV.", "HSE06": 0.21, "screened hybrid": 0.23, "r²SCAN+rVV10": 0.2, "rev-vdW-DF2": 0.22}, {"member": "0%", "note": "HSE06's gap is 2.22 eV.", "HSE06": 0.23, "screened hybrid": 0.25, "r²SCAN+rVV10": 0.16, "rev-vdW-DF2": 0.29}, {"member": "+2%", "note": "HSE06's gap is 1.75 eV.", "HSE06": 0.09, "screened hybrid": 0.01, "r²SCAN+rVV10": 0.05, "rev-vdW-DF2": 0.11}, {"member": "+4%", "note": "HSE06's gap is 1.29 eV.", "HSE06": 0.35, "screened hybrid": 0.26, "r²SCAN+rVV10": 0.3, "rev-vdW-DF2": 0.33}], "agreement": {"margin": 0.1, "all methods": {"on_each_member's_sign": {"agree": 3, "disagree": 0, "too_close_to_tell": 1}, "on_each_pair's_order": {"agree": 3, "disagree": 0, "too_close_to_tell": 3}}, "screened hybrid against HSE06": {"on_each_member's_sign": {"agree": 3, "disagree": 0, "too_close_to_tell": 1}, "on_each_pair's_order": {"agree": 3, "disagree": 0, "too_close_to_tell": 3}, "mean_difference": -0.0325, "mean_absolute_difference_as_percent_of_the_mean_size": 23.9, "mean_absolute_difference_in_changes_between_members_as_percent_of_their_mean_size": 53.7}, "r²SCAN+rVV10 against HSE06": {"on_each_member's_sign": {"agree": 3, "disagree": 0, "too_close_to_tell": 1}, "on_each_pair's_order": {"agree": 4, "disagree": 0, "too_close_to_tell": 2}, "mean_difference": -0.0425, "mean_absolute_difference_as_percent_of_the_mean_size": 19.3, "mean_absolute_difference_in_changes_between_members_as_percent_of_their_mean_size": 23.8}, "rev-vdW-DF2 against HSE06": {"on_each_member's_sign": {"agree": 3, "disagree": 0, "too_close_to_tell": 1}, "on_each_pair's_order": {"agree": 4, "disagree": 0, "too_close_to_tell": 2}, "mean_difference": 0.0175, "mean_absolute_difference_as_percent_of_the_mean_size": 12.5, "mean_absolute_difference_in_changes_between_members_as_percent_of_their_mean_size": 31.2}}}]}